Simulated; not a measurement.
{"formula": "Gd10S19", "space_group": "P4_2/n", "property": "effective masses", "method": {"name": "r²SCAN without spin–orbit coupling or phonons, as the bare bands' conductivity masses, averaged over each edge's carriers at 300 K", "program": "The DFT code and BoltzTraP2 26.3.1", "known_error": "We have no test on magnets, whose masses depend strongly on the functional."}, "notes": ["A carrier's mass is the harmonic mean over directions.", "The distance to the next band is the least at one k-point, among the states within 0.1 eV of the edge.", "Spin–orbit coupling on its heavy atoms can change the masses markedly.", "The moments are held in their order, which a real crystal may have lost at 300 K. Another order, even of nearly the same energy, can halve or double a heavy mass.", "Values are capped at 50 mₑ. A heavier mass is only rough, and the interpolation's noise can make it far too light.", "The remaining notes are on the crystal's structure and ground state.", "r²SCAN can choose the wrong magnetic order, or give one to a crystal that really has none."], "caution": "The crystal's structure or ground state is in some doubt; see the notes after the results.", "values": {"electron_mass_mₑ": 0.44, "electron_masses_by_direction_mₑ": {"in the ab plane": 0.37, "along c": 0.75}, "electron_density_of_states_mass_mₑ": 0.46, "effective_density_of_conduction_states_at_300_K_per_cm3": 7.8e+18, "conduction_bottom_at": "Γ", "distance_to_the_next_conduction_band_of_its_spin_eV": 0.21, "hole_mass_mₑ": 1.8, "hole_masses_by_direction_mₑ": {"in the ab plane": 1.2, "along c": "over 50"}, "hole_density_of_states_mass_mₑ": 4.4, "effective_density_of_valence_states_at_300_K_per_cm3": 2.3e+20, "valence_top_at": "Γ", "distance_to_the_next_valence_band_of_its_spin_eV": 0.0}, "structure": {"origin_choice": 2, "cell": {"a": 8.756, "c": 15.886}, "sites": [["Gd", "4e", 0.75, 0.25, 0.1148], ["Gd", "8g", 0.0411, 0.1517, 0.3781], ["Gd", "8g", 0.0548, 0.1456, 0.8969], ["S", "2a", 0.25, 0.25, 0.25], ["S", "4e", 0.75, 0.25, 0.4349], ["S", "8g", 0.0293, 0.6953, 0.2505], ["S", "8g", 0.0484, 0.1516, 0.0729], ["S", "8g", 0.0538, 0.1487, 0.5619], ["S", "8g", 0.0744, 0.6138, 0.7499]], "relaxed_in": "r²SCAN", "starting_structure": "a calculated one from the Materials Project"}, "ground_state": {"method": "r²SCAN", "program": "dft", "energy_above_hull_meV_per_atom": 0, "magnetic_order": "antiferromagnetic", "kind_of_order_is_decided_in_this_method": false}, "notes_on_the_results": {"notes": ["Holes, whose edge lies at Γ: 1.24 mₑ in the ab plane and 64 along c, with a harmonic mean of 1.84. Their density-of-states mass, with all bands and valleys, is 4.41 mₑ. At the edge's own wavevector, the next band of its spin lies 0.03 eV lower. Among the states within 0.1 eV of the edge, that vertical distance falls to zero.", "The remaining notes are on the crystal's structure and ground state.", "The magnetic order is undecided, since the lowest states are too close to rank with confidence.", "The gap depends on the order: in r²SCAN and on the same k-points, another state, with a net moment of 14.0 μB per formula unit, has a gap that is 0.07 eV narrower.", "At its size, the gap in r²SCAN is typically 20 to 40% too narrow, by our tests, and can be under half the real one."]}, "run_times": {"this_property": ["r²SCAN single point with band energies, 9 runs (58 atoms, 36 k-points, spin-polarised): from 61 s (bands at 1 k-point) to 28 min (bands at 227 k-points) on 16 vCPUs, summing to 1.8 h.", "BoltzTraP2, band interpolation and Boltzmann transport (58 atoms, 8 bands, 367 irreducible k-points): 12 s on 4 vCPUs (AMD EPYC).", "Together these used 29 vCPU-hours."]}}